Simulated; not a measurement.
{"material": "amorphous Si₆₀La₂₄Al₁₆ oxynitride with 59% N", "nominal_atomic_percent": {"Al": 6.69, "La": 10.04, "N": 34.31, "O": 23.84, "Si": 25.11}, "how_its_cells_were_made": "The learned potential PET-MAD-S 1.6 cooled 6 melts of about 102 atoms (starting temperature 3600 to 4300 K) at 80 to 95 K/ps, with its pressure corrected to DFT's, to 45% of their starting temperature, and then to 300 K in a few ps. VASP, in r²SCAN+rVV10 without spin, then relaxed each glass's atoms and volume at 0 K. Springs kept the hot anions from pairing. So fast a quench leaves more disorder than a real glass has, and the composition may really crystallise or unmix.", "cell": "Number 4 of 6. One cell's values scatter about the glass's.", "atoms_in_the_cell": {"Al": 7, "La": 10, "N": 35, "O": 25, "Si": 26}, "structure": {"method": "A learned potential's quench, last relaxed in r²SCAN+rVV10 by our DFT code.", "cubic_cell_side_angstrom": 10.961, "positions_angstrom": {"Al": [[0.72, 9.57, 3.26], [0.96, 6.34, 4.25], [1.94, 3.59, 4.68], [7.19, 10.16, 6.42], [6.02, 2.7, 10.59], [3.95, 10.84, 8.07], [8.63, 4.63, 1.07]], "La": [[3.43, 4.51, 10.27], [5.39, 6.74, 1.74], [5.3, 4.63, 5.01], [0.62, 1.29, 9.06], [3.02, 1.62, 2.19], [3.7, 9.16, 4.87], [5.31, 7.64, 8.4], [9.97, 7.56, 10.09], [7.4, 2.28, 7.54], [9.53, 4.15, 4.1]], "N": [[8.58, 5.08, 10.25], [5.95, 2.27, 5.32], [4.79, 3.15, 0.87], [7.02, 8.36, 6.46], [6.24, 4.62, 2.95], [9.05, 3.94, 7.7], [0.17, 7.6, 3.13], [4.19, 1.69, 7.39], [6.68, 0.89, 10.81], [8.55, 1.98, 4.41], [1.45, 7.06, 7.18], [2.96, 6.21, 2.11], [1.96, 3.71, 1.13], [8.11, 5.8, 5.66], [0.08, 3.64, 10.03], [6.9, 9.89, 1.88], [1.55, 1.5, 6.81], [1.09, 7.3, 0.45], [8.92, 2.12, 9.62], [6.07, 1.56, 2.65], [5.11, 10.07, 9.39], [8.26, 8.09, 3.84], [9.13, 0.28, 0.79], [9.19, 8.4, 1.22], [7.29, 10.71, 4.45], [3.52, 0.8, 4.75], [10.14, 10.8, 3.36], [0.99, 4.69, 3.55], [9.15, 10.75, 6.22], [6.18, 3.71, 9.13], [2.61, 4.16, 6.34], [7.55, 3.05, 0.96], [3.33, 9.24, 7.32], [4.34, 10.95, 1.09], [5.84, 6.19, 10.53]], "O": [[8.89, 5.94, 2.31], [7.62, 9.42, 10.32], [0.86, 10.32, 1.61], [7.27, 10.95, 8.15], [3.09, 6.68, 9.45], [0.66, 9.75, 7.13], [10.09, 3.83, 1.65], [1.24, 2.02, 4.23], [3.42, 8.71, 0.01], [2.82, 0.11, 9.64], [9.78, 6.38, 7.89], [1.44, 10.3, 4.74], [2.37, 8.7, 2.85], [1.35, 8.67, 9.28], [7.19, 5.99, 8.2], [3.35, 3.78, 3.51], [10.85, 5.76, 5.54], [9.92, 8.11, 6.09], [9.59, 9.2, 8.52], [2.59, 6.58, 4.95], [5.41, 10.7, 6.33], [4.25, 6.21, 6.86], [0.37, 1.69, 1.09], [5.59, 8.47, 3.65], [2.4, 2.94, 8.89]], "Si": [[10.8, 6.82, 6.72], [6.09, 3.23, 2.0], [10.55, 0.36, 1.77], [8.27, 9.71, 0.87], [2.25, 7.76, 10.31], [0.36, 3.34, 0.7], [1.85, 0.85, 5.25], [2.7, 5.95, 6.48], [1.8, 8.72, 7.69], [1.73, 7.45, 1.99], [6.92, 1.47, 4.15], [4.74, 1.19, 5.86], [9.47, 3.76, 9.4], [8.03, 7.5, 5.47], [6.9, 5.18, 9.66], [2.74, 2.64, 7.34], [7.0, 9.28, 3.5], [3.87, 10.24, 10.61], [8.48, 5.46, 7.3], [9.07, 0.32, 4.58], [5.93, 0.31, 1.45], [2.32, 4.68, 2.46], [9.39, 7.5, 2.62], [6.69, 10.55, 9.6], [10.0, 9.57, 7.03], [8.3, 1.64, 0.13]]}}, "density": {"method": "The volume that VASP's r²SCAN+rVV10 gave after the learned potential's quench.", "known_error": "It was 4% from the measured density (root mean square) in 45 oxide glasses and dense films.", "g_per_cm3": 4.03}, "thermal_conductivity": {"method": "Calculated by the harmonic theory of Allen and Feldman, in r²SCAN+rVV10 without spin, by our plane-wave PAW DFT code. That relaxed the cell's atoms again at its volume, to 0.003 eV/Å, and found its force constants by perturbation theory, at 500 eV and Γ. They were interpolated to 4×4×4 wavevectors, with the long-ranged forces of the Born charges. A mode's diffusivity sums its couplings to the others by the heat flux, and we gave that sum's delta function a Gaussian's standard deviation of 1.5 meV, which is four spacings of the lower half of the modes. The modes have Bose–Einstein statistics, and the structure is frozen at every temperature. Anharmonicity, the long free paths of sound waves, any electrons' heat and a film's interfaces are left out.", "known_error": "It usually reads low, and it failed its check on films. For about 55 bulk oxide glasses at room temperature, it gave a median 0.8 of the measured value, and 0.65 to 1.1 for eight in ten. About a quarter of those were measured as diffusivities, which we multiplied by our own heat capacities. For 19 oxide and nitride films the median was 0.8 too, but that range was 0.5 to 1.6, and it predicted the changes between one laboratory's films no better than assuming none. In–Zn and In–Ga–Zn oxides read 0.45 to 0.75, and no oxide of Hf or Zr could be checked. Other temperatures are nearly unchecked, and the cold values can be much lower still, as Si₃N₄'s was at 100 K.", "at_300_k_w_per_m_k": 0.81, "along_x_y_and_z_at_300_k_w_per_m_k": [0.7, 0.855, 0.876], "by_temperature_w_per_m_k": {"100 K": 0.342, "150 K": 0.513, "200 K": 0.642, "250 K": 0.738, "300 K": 0.81, "400 K": 0.907, "500 K": 0.965, "600 K": 1.0}}, "dielectric_response": {"method": "Perturbation theory in r²SCAN+rVV10 by our DFT code, on a shifted 2×2×2 mesh, with the ions' part from the harmonic modes at Γ. One soft mode can dominate that part in a cell.", "known_error": "These weren't themselves checked against measurements. In 356 oxide cells both constants were a median 2% above those of a method in VASP, whose static constant erred by about 25% against measured oxides. That one was 1.6 to 1.8 times too high for five of nine films with much La or Zr, and only 0.4 to 0.6 of the four highest measured constants, those of Nb₂O₅, SrTa₂O₆, LaLuO₃ and a bismuth borate.", "electronic_dielectric_constant": 4.01, "static_dielectric_constant": 13.6, "mean_born_charges_e": {"Al": 2.67, "La": 4.06, "N": -2.51, "O": -2.14, "Si": 3.15}}, "run_times": ["r²SCAN+rVV10 relaxation, perturbation theory with a field and Allen–Feldman sums in our DFT code (103 atoms): 482 s on 16 vCPUs (AMD EPYC)."]}